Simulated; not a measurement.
{"fragment": "Br2", "formula": "Br2", "face": "ZrSi₂(021)", "about": "Part of a network of reactions for the thermal atomic layer deposition of ZrSi2 on itself. The slab was cut from the crystal at rev-vdW-DF2's lattice (a = 3.698, b = 14.789, c = 3.674 Å), and is 8.9 Å thick, with its lowest 56% of atoms held and Si outermost. In rev-vdW-DF2 it had the lowest surface energy, by only 2.8%, of 36 endings of 9 low-index faces that aren't polar, each in its smallest cell, at chemical potentials midway between those of the film's equilibria with its two neighbouring solids. In rev-vdW-DF2's tests of this slab with Cl, CO and an adatom, a finer k-mesh than the energies' moved an energy of adsorption by up to 0.02 eV (1.3%), a wider cell (where the site was the same) by 0.03 eV (2.3%), and more held layers by 0.10 eV (7.1%), where the percentages are of those energies' mean size. By rev-vdW-DF2's static energies this ending would take up more Si even at the film's Si-poor limit, so a lone fragment here binds to a face that would probably be partly covered.", "method": "Plane-wave PAW DFT. rev-vdW-DF2 made the structures and vibrations, from starts that learned potentials proposed, and r²SCAN+rVV10, optB88-vdW and RPBE are single points on those structures. optB88-vdW is close kin to rev-vdW-DF2, so their agreement shows little, and RPBE has no dispersion, so it binds large fragments too weakly. A star marks what is adsorbed. Each fragment is alone in its cell on a clean face, where a film that grows is crowded and rough. Energies are electronic, with no zero-point energy unless they say so. The slab is Zr18Si36, with its lowest 30 atoms held, in a cell of 0.92 nm² by 22.5 Å, with a dipole correction. Its k-mesh is 2×2 shifted for structures and 3×3 for energies, which are extrapolated from a Gaussian smearing of 0.2 eV. Each energy had a search for lower electronic states. rev-vdW-DF2's also tested for a magnet, and the other methods have spin only where it found one. Free molecules and solids were relaxed in rev-vdW-DF2 too, in cells and meshes of their own, and each method has one cutoff for them and the slab. Atoms count as bonded within 1.22 times the sum of their covalent radii plus 0.1 Å, and hollows of different stacking aren't told apart. Wavenumbers are with the slab held still, so by the reduced mass the stretch of a bond to one of its atoms is too low, by up to about half where that atom is much the lighter.", "search": "The learned potential PET-MAD relaxed 40 starts, which were made by docking it at random sites. Another learned potential relaxed 48 more starts. DFT relaxed 2 of the proposed structures.", "known_errors": ["Against 9 binding energies of H, O and small molecules on Ru, Rh and Ir, derived from measurements, the mean absolute error was 0.33 eV (29% of the mean size) in rev-vdW-DF2, 0.49 (43%) in r²SCAN+rVV10, 0.33 (29%) in optB88-vdW and 0.29 (25%) in RPBE. In rev-vdW-DF2, all of them were too strong. RPBE's error is mostly that of NH₃ and two alkanes, which it binds too weakly or not at all. In rev-vdW-DF2, 7 differences between them of over 0.2 eV (0.61 on average) were 25% off, and 100% had the right sign. So rev-vdW-DF2 missed our pass mark (0.2 eV and 25%, with differences under 50% off and 85% right in sign). Trends between faces are barely tested. No measured case had a halogen, a precursor or a large ligand, or was on Mo or a compound.", "A random 75 early fragments were searched again, about three times as hard and from another seed. In rev-vdW-DF2 that found a state over 0.1 eV lower (3% of a mean formation energy) in 6 of them, by at most 0.8 eV. The larger ones among them had had about 50 to 65 starts on PET-MAD, where later ones have 112."], "first_starts_that_became_something_else_on_PET-MAD": {"2 Br*": 38}, "outcome": "No minimum was found in which it stays whole. In rev-vdW-DF2 the lowest of its starts relaxed to 2 Br*.", "run_times": ["a search for a fragment's poses with the learned potential PET-MAD (56 atoms): 95 s on 16 vCPUs (AMD EPYC).", "relaxations with a learned potential, and not DFT (56 atoms): 9 s on one shared H100.", "rev-vdW-DF2 relaxation of a slab, 3 runs (54 to 56 atoms): 18 to 37 s each on 16 vCPUs (AMD EPYC, Intel Xeon).", "rev-vdW-DF2 single point on a slab, with a search for lower electronic states, 2 runs (54 atoms): 11 to 236 s each on 16 vCPUs (AMD EPYC, Intel Xeon).", "r²SCAN+rVV10 single point on a slab, with a search for lower electronic states (54 atoms): 40 s on 16 vCPUs (AMD EPYC).", "optB88-vdW single point on a slab, with a search for lower electronic states (54 atoms): 50 s on 16 vCPUs (Intel Xeon).", "RPBE single point on a slab, with a search for lower electronic states (54 atoms): 12 s on 16 vCPUs (AMD EPYC)."]}